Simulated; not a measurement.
{"formula": "NaCo(SO4)2", "space_group": "C2/m", "property": "relaxed structure and formation energy", "method": {"name": "r²SCAN+U (U = 2.3 eV on Co)", "program": "dft", "known_error": "On oxides and halides with a U in our tests, it missed measured formation enthalpies by 0.03 eV per atom and volumes by 1% on average. Its competing phases and elements may have used any of our builds. Put on one zero, their energies agreed within 0.13 meV per atom in nine of ten, but about one magnetic run in fifty ended in another state."}, "notes": ["A learned potential took the relaxation's first steps, and DFT finished it. No distortion of lower symmetry was looked for, except any that an order of spins or orbitals brings, so the crystal may be unstable against one.", "The hull is built from a list of measured and predicted phases of these elements, in the same method. Most of those were relaxed by a learned potential and then loosely by DFT, which in a few left the potential's cell as it was.", "The energies of the metals with a U, and of O₂, F₂ and Cl₂, each have a shift that is fitted to measured formation enthalpies.", "A label such as O1 counts that element's sites, in the structure's order.", "Through its 6 O, Na shares edges with 2 Co, and corners with 6 S. Through its 6 O, Co shares edges with 2 Na, and corners with 6 S. Through its 4 O, S shares corners with 3 Na and 3 Co.", "The formation energy is relative to bcc Na, Co's fitted energy, orthorhombic S₈ and O₂'s fitted energy.", "Our list of phases has no other structure of this formula, so none was compared.", "Its gap is called direct or indirect in the zone of the magnetic cell, which is twice as large as the crystal's primitive cell and folds its bands.", "In our tests on oxides, the gap in r²SCAN with a U missed measured ones by 0.5 eV on average, and was about as often too wide as too narrow.", "r²SCAN+U can choose the wrong magnetic order, or give one to a crystal that really has none."], "caution": "Some of these results are doubtful; see the notes after them.", "structure": {"cell": {"a": 7.946, "b": 5.191, "c": 7.025, "beta": 92.21}, "sites": [["Na", "2a", 0, 0, 0], ["Co", "2c", 0, 0, 0.5], ["S", "4i", 0.361, 0, 0.719], ["O", "4i", 0.2423, 0, 0.5505], ["O", "4i", 0.2813, 0, 0.8995], ["O", "8j", 0.0294, 0.2665, 0.2954]], "relaxed_in": "r²SCAN+U (U = 2.3 eV on Co)", "before_relaxation": {"source": "a calculated one, made by putting other elements into a structure from the Materials Project or the Crystallography Open Database and relaxing it with the learned potential PET-OMat", "space_group": "C2/m", "cell": {"a": 8.063, "b": 5.223, "c": 7.146, "beta": 91.55}, "sites": [["Na", "2a", 0, 0, 0], ["Co", "2c", 0, 0, 0.5], ["S", "4i", 0.358, 0, 0.718], ["O", "4i", 0.2387, 0, 0.5546], ["O", "4i", 0.2808, 0, 0.899], ["O", "8j", 0.0332, 0.2659, 0.2972]]}}, "values": {"formation_energy_eV_per_atom": -1.608, "energy_above_hull_meV_per_atom": 13, "band_gap_eV": 0.92, "gap_is_direct": false, "least_direct_gap_eV": 0.98, "density_g_per_cm3": 3.14, "volume_Å3_per_atom": 12.07, "magnetic_order": "antiferromagnetic", "kind_of_order_is_decided_in_this_method": false, "net_moment_μB_per_formula_unit": 0.0, "dimensions_of_bonding": 3, "is_polar": false, "nearest_neighbours_Å": {"S–O": 1.44, "Co–O": 1.94, "Na–O": 2.37}, "neighbours": {"Na": "6 O (2 at 2.37 and 4 at 2.50 Å) [4 more O at 3.19 Å]", "Co": "6 O (2 at 1.94 and 4 at 2.01 Å) [CoO₆ octahedron, angles 87 to 93°]", "S": "4 O (1 at 1.44, 1 at 1.49 and 2 at 1.50 Å)", "O1": "1 S at 1.49 Å and 1 Co at 1.94 Å (S–O–Co 138°)", "O2": "1 S at 1.44 Å and 1 Na at 2.37 Å", "O3": "1 S at 1.50 Å, 1 Co at 2.01 Å (S–O–Co 133°) and 1 Na at 2.50 Å"}, "shortest_distances_of_other_pairs_Å": {"Na–Co": 3.51}, "lowest_mixture_of_other_formulas": [{"formula": "CoSO4", "space_group": "Cmcm", "share_of_atoms": 0.5, "formation_energy_eV_per_atom": -1.553, "structure_is_from": "the Materials Project"}, {"formula": "Na2S2O7", "space_group": "P-1", "share_of_atoms": 0.458, "formation_energy_eV_per_atom": -1.842, "structure_is_from": "the Materials Project"}, {"formula": "O2", "share_of_atoms": 0.042}], "energy_above_that_mixture_meV_per_atom": 13}, "notes_on_the_results": {"notes": ["The relaxed crystal is itself among the listed phases, one built by analogy with a form of NaFeS₂O₈.", "Occupations of the d shells' natural orbitals, out of 1 for each spin, with U = 2.3 eV on Co: Co, majority 1.00 × 3, 0.99 × 2 and minority 1.00, 0.34, 0.26, 0.14, 0.13.", "The electrons with a U may settle in several states, and this is the lowest that a search found in this cell."]}, "run_times": {"relaxation_and_ground_state": ["The learned potential PET-OMat, first guess at the structure, which DFT may not use (12 atoms): 10 s on 4 vCPUs (Intel Xeon).", "r²SCAN+U single point, 6 runs (12 atoms): from 11 s (128 k-points, light settings) to 31 s (288 k-points) on 4 vCPUs (Intel Xeon), summing to 2.2 min.", "r²SCAN+U single point, 10 runs (spin-polarised): from 5 s (24 atoms, 24 k-points, light settings) to 28 s (24 atoms, 144 k-points) on 16 vCPUs, summing to 1.9 min.", "r²SCAN+U search for the lowest filling of the orbitals, 2 runs (spin-polarised, light settings): 27 s (24 atoms, 12 k-points) and 69 s (12 atoms, 18 k-points) on 4 vCPUs (Intel Xeon).", "r²SCAN+U relaxation, 2 runs (12 atoms, 128 k-points): 11 s (9 steps) and 22 s (spin-polarised, 7 steps) on 16 vCPUs.", "r²SCAN+U single point with band energies, 2 runs (24 atoms, 144 k-points, spin-polarised): 26 s (bands at 66 k-points) and 46 s (bands at 248 k-points) on 16 vCPUs (AMD EPYC).", "Together these used 75 vCPU-minutes."]}}